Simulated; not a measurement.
{"formula": "Ca2Zr3O8", "space_group": "C2/m", "property": "point defect", "of": {"defect": "Zr vacancy", "site": ["Zr", "2a", 0, 0, 0]}, "method": {"name": "HSE06 supercell at one k-point, with the atoms held where r²SCAN left them after a search in PBEsol, and corrected for its size", "program": "VASP 6.6.1, with our DFT code for the band gap and the permittivities, and pydefect 0.10.1 for the correction", "known_error": "This sort of defect wasn't checked systematically, but donors' levels deeper than 0.1 eV were 0.3 eV from measured ones on average, and anion vacancies' 0.5 eV; it binds localised holes less deeply than our study in r²SCAN, by up to 2 eV in the widest gaps."}, "notes": ["At a charge of −2 or above, the vacancy's holes can bond the anions around it in many ways. So further starting structures brought those anions together, or moved one towards the empty site. The most promising new structures, if any, were also relaxed in r²SCAN, and count where it finds them clearly lower. A still lower one isn't ruled out.", "Only the nearest neighbours are listed, so longer bonds may be left out.", "The remaining notes are on the crystal's structure and ground state.", "The gap in r²SCAN is typically 20 to 30% too narrow, by our tests."], "caution": "Some of these results are doubtful; see the notes after them.", "values": {"host_band_gap_eV": 5.39, "stable_charges": null, "transition_levels": [{"charges": "+4/+3", "above_valence_band_eV": null, "below_conduction_band_eV": null}, {"charges": "+3/+1", "above_valence_band_eV": null, "below_conduction_band_eV": null}, {"charges": "+1/-1", "above_valence_band_eV": null, "below_conduction_band_eV": null}, {"charges": "-1/-2", "above_valence_band_eV": null, "below_conduction_band_eV": null}, {"charges": "-2/-4", "above_valence_band_eV": null, "below_conduction_band_eV": null}]}, "structure": {"cell": {"a": 11.301, "b": 6.514, "c": 5.422, "beta": 111.2}, "sites": [["Ca", "4i", 0.2799, 0, 0.849], ["Zr", "2a", 0, 0, 0], ["Zr", "4h", 0, 0.2639, 0.5], ["O", "4i", 0.1017, 0, 0.4138], ["O", "4i", 0.3968, 0, 0.5687], ["O", "8j", 0.1109, 0.2185, 0.8974]], "relaxed_in": "r²SCAN", "starting_structure": "a calculated one from the Open Quantum Materials Database"}, "ground_state": {"method": "r²SCAN", "program": "our DFT code", "energy_above_hull_meV_per_atom": 59, "magnetic_order": "none"}, "notes_on_the_results": {"notes": ["Charges from +4 to −4 were calculated, in a supercell of 65 atoms whose images lie 9.7 Å apart. There, at one mean-value k-point, away from Γ, VASP relaxed 69 defect structures with PBEsol, and then, with r²SCAN, the best at each charge that the defect held. A relaxation stops, often at its first step in the second functional, once it is predicted to gain under 4 meV more in the first or 8 meV in the second, and that gain is counted. One that runs out of steps may have up to 50 meV left. The size correction (after Kumagai and Oba) uses a static permittivity of 10.7 to 19.2 by axis. Of two sites it is on the one that is lowest at a charge of −4, by 0.01 eV in PBEsol. Its other charges were started only there, and on another site its levels may differ.", "VASP then ran HSE06 on eight of the defect's structures and on the perfect cell, with the atoms held. Those are the states that were stable in r²SCAN or might become so, and the hybrid hasn't tested any other charge. The valence-band top is the perfect cell's highest level, moved by r²SCAN's step from its k-point to the true top, and the gap of 5.4 eV is HSE06's by our DFT code.", "The study in r²SCAN has these doubts. The closed shell at a charge of +2 came out unstable beside a stable open one, from whose structure it wasn't started. So a lower form or spin of it may have been missed, and its energy and levels aren't settled. The closed shell at a charge of −2 came out unstable beside a stable open one, from whose structure it wasn't started. So a lower form or spin of it may have been missed, and its energy and levels aren't settled. By this method a hole also traps itself in the perfect crystal, by 0.78 eV, so no more than the rest of its depth binds it to the defect. Whether a charge more positive than 0 is stable isn't known, since that turns on an energy that this method can't give. The hybrid ran only on its structures, so a level beside a charge of +2 and −2 isn't settled here either.", "As the Fermi level rises through the gap, the defect's charge seems to go from +4 to +3, then +1, then −1, then −2, then −4. (+4/+3) isn't settled, and came out 1.04 eV above the valence-band top and 4.35 eV below the conduction-band bottom. (+3/+1) isn't settled, and came out 1.25 eV above the valence-band top and 4.14 eV below the conduction-band bottom. It takes more than one electron at once (negative U), and there the charge +2 lies 0.18 eV higher. (+1/−1) isn't settled: at a charge of 0, a further hole may well be held like the one before it, but this method can't show by how much. Whatever that state's energy, the charges +1 and −1 cross 1.33 eV above the valence-band top and 4.07 eV below the conduction-band bottom, so the acceptor level is at least that deep. The charge of +1 may not be stable at all, since the state at a charge of 0 may lie lower. (−1/−2) isn't settled, and came out 2.28 eV above the valence-band top and 3.12 eV below the conduction-band bottom. (−2/−4) isn't settled, and came out 2.28 eV above the valence-band top and 3.11 eV below the conduction-band bottom. It takes more than one electron at once (negative U), and there the charge −3 lies 0.21 eV higher.", "Counting from the valence-band top, the study from r²SCAN's energies, in the same gap, has (+4/+3) at 0.96 eV; (+3/+1) at 1.08 eV; (+1/−1) unsettled at 1.32 eV; (−1/−3) unsettled at 2.06 eV; (−3/−4) at 2.38 eV. That study's energy at a charge of −3 isn't plain r²SCAN's, whose self-interaction tends to spread a carrier. The trapped hole's energy is taken from its orbital, as calculated in the same structure without that carrier. Not all of that study's levels are settled.", "At a charge of −4, its 6 nearest O (at first 2.11 Å away) move about 0.25 Å outwards. At a charge of −2, its 6 nearest O (at first 2.11 Å away) move by up to 0.3 Å outwards and 0.1 Å inwards, and two O have formed a bond of 1.49 Å. At a charge of −1, with one unpaired electron and 95% of the atoms' spin on two O, one O atom nearby moves 1.0 Å, and then has 1 O at 1.35 Å, while one other O atom moves 0.9 Å. At a charge of +1, with one unpaired electron and 50% of the atoms' spin on one O, one O atom nearby moves 2.6 Å, into the empty site, and then has 2 O at 1.39 Å. At a charge of +3, with one unpaired electron and 94% of the atoms' spin on two O, one O atom nearby moves 1.7 Å, and then has 2 O at 1.46 Å, while one other O atom moves 1.5 Å, and 5 atoms have between them formed 3 O–O bonds of 1.34 to 1.47 Å.", "At a charge of −1, HSE06 leaves a force of 1.4 eV/Å, net of any in the perfect cell, on an atom, so that state might gain up to some tenths of an eV by relaxing. With self-interaction taken out, the study in r²SCAN traps a hole 2.38 eV from the valence-band top, at a charge of −3. Methods can differ by half an eV or more on such a carrier, even on one structure.", "HSE06 often makes so wide a gap too narrow, by a few tenths of an eV or, in the widest, by over 2 eV, so levels may lie further from one edge or both than is given, and one just inside the true gap may be missed.", "The remaining notes are on the crystal's structure and ground state.", "Learned potentials relaxed some other structures of this formula and put them higher, and DFT didn't calculate them, so one may still be lower."]}, "run_times": {"this_property": ["Our DFT code, r²SCAN single point (13 atoms, 60 k-points): 6 s on 4 vCPUs (Intel Xeon Platinum 8488C).", "Our DFT code, HSE06 single point with band energies (13 atoms, 30 k-points, bands at 6 k-points): 40 s on 16 vCPUs (AMD EPYC).", "Our DFT code, r²SCAN single point with band energies (13 atoms, 135 k-points, bands at 4 k-points): 13 s on 4 vCPUs (Intel Xeon 6975P-C).", "Our DFT code, r²SCAN DFPT Γ-point phonons, permittivity and Born charges with their ground state (13 atoms, 60 k-points, further k-points of its own for the field's response): 16 s on 16 vCPUs (AMD EPYC).", "pydefect, finite-size charge corrections, 80 runs: 1 to 4 s each on 4 vCPUs, summing to 3.0 min.", "Its runs, timed or not, include those on the perfect crystal, and the semilocal search for the defect's structures."]}}